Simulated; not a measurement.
{"formula": "Sb4Te3Se3", "space_group": "Cm", "property": "lattice thermal conductivity", "of": {"temperature_K": 600}, "method": {"name": "the phonons' Boltzmann equation with three-phonon, four-phonon and isotope scattering, and wave-like tunnelling between branches, on forces from r²SCAN+rVV10", "program": "The DFT code, phono3py 4.13 and FourPhonon 1.3, with our own scripts for the force constants", "known_error": "In our tests near 300 K, some in PBEsol, crystals that were too anharmonic for this method or had imaginary modes came out at 0.3 to 4 times the measured value."}, "notes": ["Te and Se are ordered here on sites with like surroundings, over which a real sample may mix them at random. The conductivity is the ordered model's. Scattering by disorder is left out, so the disordered alloy's may be several times lower, above all where it mixes unlike masses.", "An element's sites are numbered in the order in which the structure lists them.", "Wavevectors q are in the reciprocal axes of the conventional cell.", "The values leave out spin–orbit coupling.", "The remaining notes are on the crystal's structure and ground state.", "Without spin–orbit coupling, a narrow gap in r²SCAN+rVV10 of a compound of Sb, Te, Hg or Tl can be too wide as well as too narrow.", "With spin–orbit coupling a gap in r²SCAN+rVV10 is usually too narrow, so it needn't be nearer the real one than the gap without."], "caution": "Some of these results are doubtful; see the notes after them.", "values": {"conductivity_W_per_m_K": null}, "structure": {"cell": {"a": 20.249, "b": 4.159, "c": 7.199, "beta": 96.97}, "sites": [["Sb", "2a", 0, 0, 0], ["Sb", "2a", 0.18, 0, 0.3885], ["Sb", "2a", 0.4971, 0, 0.4998], ["Sb", "2a", 0.6774, 0, 0.8991], ["Te", "2a", 0.4119, 0, 0.807], ["Te", "2a", 0.7654, 0, 0.5897], ["Te", "2a", 0.9111, 0, 0.3008], ["Se", "2a", 0.0897, 0, 0.6987], ["Se", "2a", 0.253, 0, 0.088], ["Se", "2a", 0.5885, 0, 0.1969]], "relaxed_in": "r²SCAN+rVV10", "starting_structure": "a calculated one from the Materials Project"}, "ground_state": {"method": "r²SCAN+rVV10", "program": "dft", "energy_above_hull_meV_per_atom": 3, "magnetic_order": "none"}, "notes_on_the_results": {"notes": ["The conductivity isn't settled, since at 600 K the calculated widths of its phonons are on average 16.0% of their frequencies, counting none as over 100%, and we trust this perturbation theory only up to 8%. The fitted force constants give no imaginary phonon.", "Much of the heat would pass by tunnelling between modes, which this method overestimates in a crystal of weakly bound layers, chains or molecules. The solution itself came to 0.66 W/(m K), as a mean over directions. That and the figures below may be far off, and count as no values. In our tests, crystals that were too anharmonic mostly came out at 0.4 to 0.9 times their measured conductivities, but CuI at 4 times. The force constants were fitted to the forces in 142 randomly displaced supercells, without the long-range forces of Born charges, for which the crystal's gap in r²SCAN+rVV10 is too narrow.", "By direction, the solution came to 0.31 W/(m K) along a, 0.84 along b and 0.83 along c, and its principal values are 0.30, 0.83 and 0.84. The lowest lies along the normal to b and c. The lowest isn't settled, since much of it is tunnelling between modes, which this method overestimates across weakly bound layers or chains.", "The heat capacity is 1.37 MJ/(m³ K). In displacements as large as classical thermal motion's, the cubic forces are 29% of the harmonic ones. The strongest bonds set that figure, which says little of a loosely held atom. Over all the modes, most of which carry little heat, the phonons' widths are on average 16.0% of their frequencies. Four-phonon collisions make 18% of the scattering of those that carry the heat.", "Half of the heat is carried by phonons below 24 cm⁻¹, and nine tenths below 91, in a spectrum that reaches 189. Half is carried by free paths of over 10 nm, in modes that hold 0.66% of the heat capacity. Half is carried by phonons that are faster than 1.6 km/s, and half by those that live longer than 5.9 ps. These medians follow whichever modes still carry the heat, so more scattering can raise them.", "By frequency, in steps of 20 cm⁻¹ from zero, the shares of the heat are 37, 40, 7, 5, 3, 4 and 2%, with 3% above 140. By branch, counted from the lowest at each wavevector, the first 6 carry 30, 25, 25, 1, 1 and 1%, and the other 24 together 17%.", "These are the 8 modes with the largest shares of the heat on this mesh of 918 wavevectors, each with its number of equivalent wavevectors, its frequency, speed and lifetime, and their joint share: branch 3 at q = (1/3, 0, 0), ×2, 14 cm⁻¹, 2.2 km/s, 32 ps, 2.6%; branch 3 at q = (0, 0, 1/9), ×2, 17 cm⁻¹, 3.2 km/s, 14 ps, 2.2%; branch 2 at q = (0, 1/17, 0), ×2, 12 cm⁻¹, 2.4 km/s, 26 ps, 2.1%; branch 3 at q = (1/3, 1/17, 0), ×4, 21 cm⁻¹, 2.8 km/s, 9.1 ps, 1.9%; branch 1 at q = (0, 1/17, 0), ×2, 7 cm⁻¹, 1.6 km/s, 57 ps, 1.9%; branch 2 at q = (1/3, 1/17, 0), ×4, 13 cm⁻¹, 1.8 km/s, 22 ps, 1.9%; branch 1 at q = (0, 1/17, 1/9), ×4, 10 cm⁻¹, 1.6 km/s, 26 ps, 1.8%; branch 3 at q = (0, 1/17, 1/9), ×4, 25 cm⁻¹, 3.2 km/s, 6.6 ps, 1.8%. The modes nearest Γ also stand for the longer waves that the mesh misses, so their shares, and those of the lowest frequencies, depend on the mesh. The four-phonon rates are sampled at random, so the lifetime and share of a mode that is scattered mostly that way can be far off.", "It would be 14% higher without four-phonon scattering, the same with one isotope of each element, and the same by relaxation times, which treat every collision as resisting the flow. Tunnelling between modes gives 46% of it, or 0.30 W/(m K), which is left out of the shares of the heat above. Our own correction for the longest sound waves, which phono3py's mesh samples poorly, gives 8% of the conductivity. In grains of 100 nm, whose walls scatter every phonon, it is 0.60 W/(m K), or 91% as much. That includes 0.30 W/(m K) of tunnelling, which was calculated again with the walls' scattering added to the modes' widths. Of the heat in those grains, tunnelling aside, half is carried below 27 cm⁻¹ and nine tenths below 102, and the lowest three branches carry 76%. Tunnelling isn't calculated again for the mean values without four-phonon scattering and with one isotope of each element, but is held at 0.30 W/(m K).", "By the fitted force constants, the lowest optical mode at Γ is 44 cm⁻¹, moving the atoms mostly along b, with 70% of its kinetic energy on Sb (45% on Sb4) and 27% on Te (14% on Te3); and the lowest mode of the waves that double the cell, at the zone-boundary point q = (1, 0, 0), is 15 cm⁻¹, moving the atoms mostly along c, with 52% of its kinetic energy on Sb (14% on Sb3 and 13% on Sb1), 29% on Te (11% on Te1 and 10% on Te3) and 19% on Se. Under 40 cm⁻¹ the fit can be off by tens of cm⁻¹, and can hide a weak instability. A mode can be low because its atoms are heavy, so these shares needn't show which atom is held most loosely.", "At 600 K its phonons are strongly damped. Heat then also shifts their frequencies, which is left out, and can change the value by a third or more.", "A separate calculation of its harmonic spectrum, by frozen waves, found no imaginary mode at its own wavevectors."]}, "run_times": {"this_property": ["Drawing of randomly displaced supercells: 1 s on 4 vCPUs (AMD EPYC).", "r²SCAN+rVV10 single point, 40 runs: from 36 s (30 atoms, 16 k-points) to 8.9 min (50 atoms, 24 k-points) on 4 vCPUs, summing to 68 min.", "r²SCAN+rVV10 single point, 90 runs: from 12 s (30 atoms, 18 k-points) to 1.8 min (50 atoms, 18 k-points) on 16 vCPUs, summing to 53 min.", "r²SCAN+rVV10 single point, 16 runs: from 3 s (30 atoms, 24 k-points) to 4 s (50 atoms, 24 k-points) on one H100 GPU, summing to 57 s.", "phono3py and FourPhonon, phonon Boltzmann transport with three-phonon scattering and randomly sampled four-phonon processes, after a fit of force constants to given forces (10 atoms, 918 three-phonon q-points): 5.0 min on 16 vCPUs (Intel Xeon).", "Together these used 20 vCPU-hours and 57 s of an H100."]}}